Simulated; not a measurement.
{"formula": "EuTiO3", "space_group": "Pm-3m", "property": "the thermal expansion, the Grüneisen parameter, and the volume and bulk modulus when warm", "method": {"name": "quasi-harmonic phonons, starting from the crystal as relaxed in r²SCAN", "program": "The DFT code; the learned potential PET-OMat; the learned potential PET-MAD", "settings": {"functional": "PBEsol", "axes": false}, "run_in": "PBEsol", "in_general": "Phonons at a few wavevectors are calculated with the crystal pulled and pushed, after relaxing it in the chosen functional. Grüneisen's relation gives the expansion, at the volume of 0 K. Further anharmonicity and magnetic disorder are left out. For 50 simple crystals at 300 K, PBEsol and r²SCAN were typically 5–10% off measurement, and one time in ten a quarter off (Adachi, 2009; Corruccini and Gniewek, 1961; others). The DFT code gives the forces and stresses. Our own scripts take the compliance and the phonons by finite differences, and sum over the modes. Learned potentials, on structures that they relaxed, usually guide the choice of wavevectors and swelling.", "caveats": ["The ground state's runs didn't search the filling of the open d or f shell, so a state of lower energy, perhaps with a gap, may have been missed."]}, "values": {"mean_linear_thermal_expansion_at_300_K_by_PBEsol_in_10⁻⁶/K": null, "mean_linear_thermal_expansion_from_300_to_1000_K_by_PBEsol_in_10⁻⁶/K": null, "mean_Grüneisen_parameter_at_300_K_by_PBEsol": null, "thermal_pressure_coefficient_at_300_K_by_PBEsol_in_MPa/K": null, "Reuss_bulk_modulus_at_300_K_by_PBEsol_in_GPa": null, "heat_capacity_at_constant_pressure_at_300_K_by_PBEsol_in_J/(K·mol_of_atoms)": null, "volume_at_300_K_with_vibrations_by_PBEsol_in_Å³_per_atom": null, "mean_linear_thermal_expansion_at_300_K_in_the_full_quasi-harmonic_approximation_by_PBEsol_in_10⁻⁶/K": null, "share_of_the_positive_part_of_the_expansion_at_300_K_that_modes_with_a_negative_Grüneisen_parameter_cancel_by_PBEsol_in_%": null}, "structure": {"cell": {"a": 3.899}, "sites": [["Eu", "1a", 0, 0, 0], ["Ti", "1b", 0.5, 0.5, 0.5], ["O", "3c", 0, 0.5, 0.5]], "relaxed_in": "r²SCAN", "starting_structure": "a measured one from the Crystallography Open Database"}, "notes_on_the_results": {"notes": ["Thermal expansion, quasi-harmonic to first order, in the DFT code with PBEsol, after relaxing the crystal again in that method, to 11.66 Å³ per atom. Its largest moment there is 6.60 μB, where r²SCAN gave 6.68. The expansion isn't settled, since in the learned potential PET-OMat, which relaxes the structure in place of DFT, the crystal has an imaginary mode of 142i cm⁻¹ at rest or under a slight strain, and in DFT too a frozen phonon at q = (1/2, 1/2, 1/2) that moves O the furthest lowers its energy, by 21.6 meV per atom with nothing relaxed. In a magnet that may only mean that small shifts of the atoms put the electrons in another state, or in a metal that the functional overstates the moments. Here q is in the reciprocal axes of the conventional cell."]}, "run_times": {"this_calculation": ["PBEsol single point, 3 runs (10 atoms, spin-polarised): from 4 s (4×4×4 k-mesh) to 34 s (9×9×9 k-mesh) on 4 vCPUs (Intel Xeon), summing to 47 s.", "PBEsol relaxation (10 atoms, 7×7×7 k-mesh, spin-polarised, 5 steps): 9 s on 4 vCPUs (Intel Xeon).", "The learned potential PET-OMat, relaxation, and quasi-harmonic phonons in supercells (5-atom unit cell): 33 s on 4 vCPUs (Intel Xeon).", "The learned potential PET-OMat, search for soft phonons and shears in small supercells, with nothing relaxed (10-atom unit cell, 13 irreducible q-points): 34 s on 4 vCPUs (Intel Xeon).", "The learned potential PET-MAD, search for soft phonons and shears in small supercells, with nothing relaxed (10-atom unit cell, 13 irreducible q-points): 46 s on 4 vCPUs (Intel Xeon).", "Together these used 11 vCPU-minutes."]}}